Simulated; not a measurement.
{"step": "Ru(chd)(CO)3* → Ru(cyclo[CH2CHCHCHCHCH])(CO)3* + H*", "covered_by": "CO*, 6 in the cell, or 3.8 a nm²", "abbreviations": {"chd": "1,3-cyclohexadiene, C6H8"}, "face": "Ru(0001)", "about": "Part of a network of reactions for the thermal atomic layer deposition of Ru on itself. The slab was cut from the crystal at rev-vdW-DF2's lattice (a = 2.711, c = 4.276 Å), and is 6.4 Å thick, with its lowest 50% of atoms held. In rev-vdW-DF2's tests of this slab with Cl, CO and an adatom, a finer k-mesh than the energies' moved an energy of adsorption by up to 0.01 eV (0.5%), a wider cell (where the site was the same) by 0.01 eV (0.6%), and more held layers by 0.07 eV (3.3%), where the percentages are of those energies' mean size.", "method": "Plane-wave PAW DFT in our DFT code. rev-vdW-DF2 made the structures and vibrations, from starts that learned potentials proposed, and r²SCAN+rVV10, optB88-vdW and RPBE are single points on those structures. optB88-vdW is close kin to rev-vdW-DF2, so their agreement shows little. RPBE has no dispersion, so it binds large fragments too weakly, to the slab and to each other. A star marks what is adsorbed. Energies are electronic, with no zero-point energy unless they say so. PET-MAD ran with D3 dispersion. The slab is Ru100, with its lowest 50 atoms held, in a cell of 1.59 nm² by 25 Å, with a dipole correction. Its k-mesh is 2×2 shifted for structures and 3×3 shifted for energies, which are extrapolated from a Gaussian smearing of 0.2 eV. Each energy had a search for lower electronic states. rev-vdW-DF2's also tested for a magnet, and the other methods have spin only where it found one. In a bond or a structure the slab's atoms are marked (s) and the layer's (l), and z is from the slab's highest atom under the layer alone. Atoms count as bonded within 1.22 times the sum of their covalent radii plus 0.1 Å, and hollows of different stacking aren't told apart. Wavenumbers are with the slab held still, so by the reduced mass the stretch of a bond to one of its atoms is too low, by up to about half where that atom is much the lighter. The layer is held still too, so the stretch of a heavy atom's bond to one of its light atoms can be several times too low. The layer's copies are spectators, and whatever the equation names is added to them. Every structure has that same count, which stay whole on the slab but are arranged anew, and its energy is taken against the layer alone, as its own search arranged it, which needn't be the lowest way. What is added can squeeze the spectators into the rest of a small cell, which can cost more than on a wide face at this coverage. Only a metal atom that is added, bare or in a complex, may bond to spectators, and not if one of its ligands is their like. Any other bond to one counts as another species, and so as another step. Whether such a layer would form, or last at a process's temperature, isn't tested here. Each reactant and product is at its lowest found, in a cell of its own with the whole layer. But Ru(chd)(CO)3* was sought by landing the free molecule, so a lower form may lie behind a barrier. A path may pass through such a form, and the values still count from the given one.", "the_layer_alone_in_rev-vdW-DF2": {"copies_by_their_bonds": {"C to 1 Ru": 6}}, "search": "The learned potential PET-MAD began 18 scans and 40 guesses with the bonds half made, tried tops in 64 further arrangements of the spectators, and refined the lowest. DFT tried 3 of its lowest paths, and a lower one may exist. Moves between sites, of the spectators too, are taken to be faster than the step.", "known_errors": ["Against 15 barriers of small molecules on Ru, Rh, Ir and NiAl, derived from measurements (three are those of functionals that match molecular beams, one of them RPBE), the mean absolute error was 0.41 eV (46% of the mean size) in rev-vdW-DF2, 0.50 (55%) in r²SCAN+rVV10, 0.35 (39%) in optB88-vdW and 0.16 (18%) in RPBE. On average rev-vdW-DF2 put the 7 from the gas 0.56 eV (77%) too low, the 5 splittings on the surface 0.29 eV (31%) too low and the 3 recombinations 0.28 eV (22%) too high. In rev-vdW-DF2, 29 differences between them of over 0.2 eV (0.87 on average) were 58% off, and 86% had the right sign. So rev-vdW-DF2 missed our pass mark (0.2 eV and 25%, with differences under 50% off and 85% right in sign). RPBE met it. Trends between faces are barely tested. No measured case had a halogen, a precursor or a large ligand, or was on Mo or a silicide.", "In all 26 whole reactions that were checked against tabulated enthalpies (of metal halides, carbonyls and RuO₄), all four methods put the way from the gaseous precursor to the film too far uphill, by a mean 1.6 to 1.9 eV a molecule (47% to 57% of the mean size). Their spread doesn't show this error, and how it's shared among the steps is unknown.", "That check is of clean faces. Among spectators only two values were checked, water's binding among O on Ru and CO's barrier to burning among O on Rh (with 0.44 of a layer, against the measured 0.5), and the mean absolute error was 0.18 eV (20% of the mean size) in rev-vdW-DF2, 0.33 (37%) in r²SCAN+rVV10, 0.18 (21%) in optB88-vdW and 0.27 (30%) in RPBE. These are too few for a pass.", "A lower arrangement may exist. A fragment that is no step's reactant has seldom had such a start.", "Of 161 random states and tops on covered faces, a search twice as long from another seed found one lower by over 0.1 eV for 29 (18%), by 1.12 eV at most, and only a higher one for 25. It found one for 1 of the 2 that had none.", "In 14 random cases with no spin in the narrower cells, VASP's r²SCAN+rVV10 gave the saddles' heights over their two ends within 0.008 eV of this program's on average (1.0% of their mean size), and 0.04 eV at worst."], "outcome": "The top is a saddle that was converged on DFT's forces, with a negative curvature along its mode. DFT relaxations from its two sides gave the structures before and after it. Those could stop at 0.05 eV/Å, so either may be a shelf and no true minimum.", "top_above_the_reactants_eV": {"covered": {"rev-vdW-DF2": 1.07, "r²SCAN+rVV10": 1.16, "optB88-vdW": 1.06, "RPBE": 1.34, "range": "0.28 eV, 24% of their mean size (0.10 eV without RPBE)"}, "clean": {"rev-vdW-DF2": 0.54, "r²SCAN+rVV10": 0.52, "optB88-vdW": 0.59, "RPBE": 0.92}}, "top_above_the_free_molecule_eV": {"covered": {"rev-vdW-DF2": -2.7, "r²SCAN+rVV10": -3.27, "optB88-vdW": -2.48, "RPBE": 0.53, "range": "3.80 eV, 169% of their mean size (0.79 eV without RPBE)", "signs": "differ, but only by RPBE's"}, "clean": {"rev-vdW-DF2": -3.19, "r²SCAN+rVV10": -3.87, "optB88-vdW": -2.85, "RPBE": -0.27}}, "rise_of_the_top_from_the_clean_face_eV": {"rev-vdW-DF2": 0.49, "r²SCAN+rVV10": 0.61, "optB88-vdW": 0.37, "RPBE": 0.81, "range": "0.44 eV, 77% of their mean size (0.24 eV without RPBE)", "signs": "agree"}, "entrance": "PET-MAD pressed the molecule through the layer onto the slab and lifted it off in several ways, and DFT relaxed only the highest point of the lowest one or two, with the height of its centre held and springs that keep its bonds from stretching far, which can raise it. A point whose layer then moved by over 0.8 Å is passed over, so the easiest way in may be lower. It lay 5.4 Å from the slab, and at -0.18 eV against the free molecule in rev-vdW-DF2. So no clear barrier over the gas was seen, but the potential may hide one further in.", "rates": {"about": "By transition-state theory, at kT/h over the highest in free energy of the top and the two sides, with no tunnelling, diffusion or count of equivalent paths. Where two fragments meet, a constant is per site, and is to be multiplied by both coverages. The adsorbate's atoms vibrate harmonically on a rigid slab, with imaginary modes and those under 50 cm⁻¹ raised to that, which understates the entropy of what is loosely bound. They leave out the layer's own vibrations and the entropy of its arrangements. The products apart have no energy here, so no rise to them is counted.", "°C": [200, 300, 400], "forward": {"rev-vdW-DF2_zero_point_change_to_the_top_eV": -0.19, "rev-vdW-DF2_prefactor_over_the_top_at_300_°C_per_s": "6.6e+13", "log10_rate_constant_per_s": {"rev-vdW-DF2": [4.3, 6.1, 7.3], "r²SCAN+rVV10": [3.4, 5.3, 6.6], "optB88-vdW": [4.5, 6.2, 7.4], "RPBE": [1.5, 3.7, 5.3], "range": [3.0, 2.5, 2.1], "range_without_RPBE": [1.1, 0.9, 0.8]}}, "from_the_gas": {"about": "Of an ideal gas that is trapped at every collision, and then either leaves or takes this step, on 15 sites a nm². It assumes a free way to where the path begins, which may be a ready hole in the layer, so the real chance may be orders of magnitude lower.", "collisions_per_site_and_s_at_10_Pa": [5000.0, 4500.0, 4200.0], "log10_chance_per_collision_if_the_way_in_is_free": {"rev-vdW-DF2": [0.0, 0.0, 0.0], "r²SCAN+rVV10": [0.0, 0.0, 0.0], "optB88-vdW": [0.0, 0.0, 0.0], "RPBE": [-11.0, -10.3, -9.7], "range": [11.0, 10.3, 9.7], "range_without_RPBE": [0.0, 0.0, 0.0]}}}, "in_rev-vdW-DF2": {"apart": {"Ru(chd)(CO)3*": "Ru to 3 Ru; C to 3 Ru (×3); O to 1 Ru (×3)", "H*": "H to 3 Ru"}, "along_the_path": {"before": {"eV_against_the_top_on_the_structures_mesh": -0.14, "parting_C8–H9_Å": 1.18, "bonded": "Ru to 3 Ru; C to 1 Ru (×3); C to 2 Ru; H to 1 Ru (×2); C to 3 Ru; O to 1 Ru (×2)"}, "top": {"eV_against_the_top_on_the_structures_mesh": 0.0, "parting_C8–H9_Å": 1.41, "bonded": "Ru to 3 Ru; C to 1 Ru (×3); H to 1 Ru; C to 3 Ru; O to 1 Ru (×2)"}, "after": {"eV_against_the_top_on_the_structures_mesh": -0.5, "parting_C8–H9_Å": 2.43, "bonded": "Ru to 3 Ru; C to 2 Ru; H to 1 Ru; C to 1 Ru (×2); H to 3 Ru; C to 3 Ru; O to 1 Ru"}}, "at_the_top": {"bonds_to_the_slab_Å": {"Ru1–Ru(s)": [2.64, 2.83, 3.04], "C6–Ru(s)": [2.19], "C8–Ru(s)": [2.33], "H9–Ru(s)": [1.76], "C16–Ru(s)": [2.09, 2.11, 2.19], "O17–Ru(s)": [2.2], "C18–Ru(s)": [2.01], "O19–Ru(s)": [2.37]}, "own_bonds_Å": {"Ru1–C2": 2.17, "Ru1–C4": 2.46, "C2–C4": 1.41, "C4–C6": 1.47, "C6–C8": 1.46, "C8–C11": 1.53, "Ru1–C14": 2.17, "C2–C14": 1.44, "C11–C14": 1.51, "Ru1–C16": 2.21, "C16–O17": 1.26, "Ru1–C18": 2.0, "C18–O19": 1.22, "Ru1–C20": 1.87, "C20–O21": 1.15}, "bader_charge_e": -0.81, "bader_charges_e": {"Ru1": 0.62, "C2": -0.09, "C4": -0.08, "C6": -0.13, "C8": -0.08, "C11": 0.06, "C14": -0.09, "C16": 0.34, "O17": -1.04, "C18": 0.6, "O19": -1.1, "C20": 0.95, "O21": -1.09}, "work_function_eV": {"the_layer_alone": 5.92, "with_it": 5.22}, "wavenumbers_cm-1": "564i 43 59 69 77 86 114 118 153 170 186 232 236 263 283 328 337 368 381 382 406 427 457 473 478 490 521 539 559 587 634 792 822 838 868 900 906 940 961 984 1091 1110 1127 1149 1186 1253 1301 1341 1349 1375 1404 1420 1437 1557 1568 1987 2884 2929 2969 2994 3061 3069 3095", "to_the_nearest_spectators_Å": ["H7–C(l) 2.71", "H5–O(l) 2.87", "O17–C(l) 3.05"], "structure_Å": "Ru1 0.00 0.00 2.21; C2 0.37 -1.35 3.87; H3 -0.47 -1.40 4.57; C4 0.51 -2.31 2.86; H5 -0.26 -3.08 2.75; C6 1.81 -2.58 2.22; H7 2.05 -3.66 2.18; C8 2.93 -1.68 2.47; H9 3.34 -0.91 1.36; H10 3.89 -2.21 2.56; C11 2.77 -0.58 3.51; H12 3.29 0.34 3.22; H13 3.29 -0.94 4.42; C14 1.34 -0.28 3.90; H15 1.24 0.47 4.68; C16 -1.87 -0.78 1.33; O17 -2.75 -1.37 2.00; C18 1.12 1.58 1.69; O19 1.72 2.54 2.13; C20 -1.12 1.05 3.28; O21 -1.80 1.72 3.93; Ru(s) -0.52 -1.60 -0.07; Ru(s) -1.89 0.82 -0.02; Ru(s) 0.84 0.83 -0.15; Ru(s) 2.14 -1.62 0.28; Ru(s) -3.28 -1.60 -0.13; Ru(s) 2.17 3.15 -0.11; C(l) 1.91 -6.34 1.86; O(l) -1.86 -5.45 2.52; C(l) -4.81 0.88 1.86"}}, "notes": ["The two faces' tops are bound in unlike ways, so their difference includes a change of path."], "run_times": ["a search for a fragment's layers with the learned potential PET-MAD (162 atoms): 6,387 s on 16 vCPUs (Intel Xeon).", "anneals by molecular dynamics, and relaxations with a learned potential, and not DFT (112 atoms): 91 s on one shared H100.", "relaxations with a learned potential, and not DFT (112 atoms): 1 s on one shared H100.", "rev-vdW-DF2 relaxation of a slab in our DFT code, 4 runs (112 atoms): 231 to 380 s each on 16 vCPUs (AMD EPYC, Intel Xeon).", "rev-vdW-DF2 single point on a slab in our DFT code, with a search for lower electronic states, 3 runs (112 to 133 atoms): 95 to 1,219 s each on 16 vCPUs (AMD EPYC, Intel Xeon).", "a search for a fragment's poses with the learned potential PET-MAD (121 atoms): 662 s on 16 vCPUs (AMD EPYC).", "a search for a step's saddles with the learned potential PET-MAD, 2 runs (121 to 133 atoms): 1,608 to 1,614 s each on 16 vCPUs (AMD EPYC).", "a search for a fragment's poses among spectators with the learned potential PET-MAD (133 atoms): 1,879 s on 16 vCPUs (Intel Xeon).", "rev-vdW-DF2 search for a saddle and its ends in our DFT code, with the learned potential PET-MAD choosing the steps (133 atoms): 2,008 s on 16 vCPUs (AMD EPYC).", "r²SCAN+rVV10 single point on a slab in our DFT code, with a search for lower electronic states, 2 runs (112 to 133 atoms): 395 to 427 s each on 16 vCPUs (AMD EPYC).", "optB88-vdW single point on a slab in our DFT code, with a search for lower electronic states, 2 runs (112 to 133 atoms): 347 to 497 s each on 16 vCPUs (Intel Xeon).", "RPBE single point on a slab in our DFT code, with a search for lower electronic states, 2 runs (112 to 133 atoms): 121 to 239 s each on 16 vCPUs (AMD EPYC, Intel Xeon).", "rev-vdW-DF2 force constants of an adsorbate by finite differences in our DFT code, 4 runs (133 atoms): 1,200 to 3,360 s each on 16 vCPUs (AMD EPYC, Intel Xeon)."]}